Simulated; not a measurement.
{"formula": "TiVCP", "space_group": "P6_3mc", "property": "electric field gradients and quadrupole couplings", "method": {"name": "r²SCAN", "program": "dft", "known_error": "In our tests on 74 crystals, 83 quadrupole couplings of various elements lay typically 10% from the measured ones, and within 25% four times in five, though small ones can be far off."}, "notes": ["The gradients are for atoms at rest. Vzz is the tensor's principal value of largest size. A coupling is the size of eQVzz/h, for the isotope's tabulated quadrupole moment Q (Stone, IAEA, INDC(NDS)-0833, 2021)."], "caution": "Some of these results are doubtful; see the notes after them.", "values": {"sites": {"Ti": {"Vzz_1e21_V_per_m2": 0.72, "asymmetry": 0.0, "isotope": "49Ti", "quadrupole_coupling_size_MHz": 4.28, "highest_NQR_line_MHz": 0.916}, "V": {"Vzz_1e21_V_per_m2": -1.67, "asymmetry": 0.0, "Vzz_axis": "along c", "isotope": "51V", "quadrupole_coupling_size_MHz": 2.1, "highest_NQR_line_MHz": 0.45}, "C": {"Vzz_1e21_V_per_m2": 0.28, "asymmetry": 0.0}, "P": {"Vzz_1e21_V_per_m2": -3.54, "asymmetry": 0.0}}}, "structure": {"cell": {"a": 3.118, "c": 11.154}, "sites": [["Ti", "2b", "1/3", "2/3", 0], ["V", "2b", "1/3", "2/3", 0.3009], ["C", "2a", 0, 0, 0.3975], ["P", "2b", "1/3", "2/3", 0.6582]], "relaxed_in": "r²SCAN", "starting_structure": "a calculated one from the Open Quantum Materials Database"}, "ground_state": {"method": "r²SCAN", "program": "dft", "energy_above_hull_meV_per_atom": 0, "magnetic_order": "none"}, "notes_on_the_results": {"notes": ["By Löwdin's projections, V's d orbitals hold 3.90 electrons, and dxy + dx²−y² − (dxz + dyz)/2 − dz² is −0.09, with z along the axis of Vzz. These counts move charge from anions to cations, so they compare only between sites with like neighbours, and to about 0.03 electron. A positive imbalance makes Vzz more positive, but uneven p orbitals, which aren't counted, often outweigh it.", "At Ti, C and P, a coarser mesh of k-points may change the gradient by up to a quarter, or by 0.04 × 10²¹ V/m² where it is small."]}, "run_times": {"this_property": ["r²SCAN single point with electric field gradients (8 atoms, 5,408 k-points): 16 s on 16 vCPUs (AMD EPYC).", "r²SCAN single point with electric field gradients (8 atoms, 2,400 k-points): 26 s on 4 vCPUs (AMD EPYC).", "r²SCAN single point (8 atoms, 1,280 k-points): 17 s on 4 vCPUs (AMD EPYC).", "Together these used 7.1 vCPU-minutes."]}}